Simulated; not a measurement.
{"formula": "YAu4Bi", "space_group": "P6/mmm", "property": "Bader charges", "method": {"name": "r²SCAN, with Bader's analysis of the density", "program": "our DFT code", "known_error": "In our tests on over 100 crystals, our DFT code's and VASP's mean charges of an element differed by 0.01 e in the median, and by about 0.3 e at most, in perchlorates, where our DFT code's match a calculation with all the electrons."}, "notes": ["A Bader charge is not an oxidation state: in a salt it's usually smaller, and in an alloy it also counts how the atoms share the space.", "Our own script averages the atoms' charges, and gives any maximum of the density on a bond between two like atoms of a non-metal or metalloid to those atoms.", "Electrons between the atoms, as in an electride, count as an atom's unless the density has a maximum there.", "The values leave out spin–orbit coupling."], "structure": {"cell": {"a": 4.819, "c": 6.412}, "sites": [["Y", "1a", 0, 0, 0], ["Au", "4h", "1/3", "2/3", 0.2329], ["Bi", "1b", 0, 0, 0.5]], "relaxed_in": "r²SCAN", "starting_structure": "a calculated one from the Alexandria database"}, "values": {"mean_charges_e": {"Y": 1.83, "Au": -0.54, "Bi": 0.34}, "mean_basin_volumes_Å3": {"Y": 14.5, "Au": 22.5, "Bi": 24.6}}, "ground_state": {"method": "r²SCAN", "program": "our DFT code", "energy_above_hull_meV_per_atom": 72, "magnetic_order": "none"}, "run_times": {"this_property": ["Our DFT code, r²SCAN single point with Bader charges (6 atoms, 800 k-points): 15 s on 4 vCPUs (AMD EPYC)."]}}